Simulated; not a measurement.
{"formula": "Pd6CuSn2", "space_group": "P4_2/mnm", "property": "Mössbauer parameters", "of": {"nucleus": "119Sn"}, "method": {"name": "r²SCAN", "program": "dft", "known_error": "In our tests its isomer shifts missed 27 measured ones by 0.12 mm/s on average, and its splittings were typically a quarter off, and too large for tin(II)."}, "notes": ["The parameters are for atoms at rest. Velocities are for the γ ray of 23.87 keV. The splitting has the sign of eQVzz, for the excited level's tabulated quadrupole moment Q of −132 mb (Stone, IAEA, INDC(NDS)-0833, 2021).", "The isomer shift is against CaSnO₃ or SnO₂, from the density at the nucleus by a straight line that is fitted to the measured shifts of 27 sites. How well it ranks similar crystals hasn't been tested.", "Spin–orbit coupling is left out, which can move the gradients at and beside Sn. In our tests it moved some heavy elements' by next to nothing, and Bi's in Bi₂Se₃ by over half."], "structure": {"cell": {"a": 8.193, "c": 4.181}, "sites": [["Pd", "4f", 0.3685, 0.3685, 0], ["Pd", "8i", 0.0242, 0.3269, 0], ["Cu", "2a", 0, 0, 0], ["Sn", "4g", 0.3038, 0.6962, 0]], "relaxed_in": "r²SCAN", "starting_structure": "a calculated one from the Alexandria database"}, "values": {"sites": {"Sn": {"isomer_shift_mm_per_s": 1.42, "quadrupole_splitting_mm_per_s": 0.33, "Vzz_1e21_V_per_m2": -4.02, "asymmetry": 0.07, "Vzz_axis": "at right angles to c"}}}, "ground_state": {"method": "r²SCAN", "program": "dft", "energy_above_hull_meV_per_atom": 5, "magnetic_order": "none"}, "notes_on_the_results": {"notes": ["By Löwdin's projections, Sn's valence shell holds 1.33 s and 2.74 p electrons, of which the p orbital along the axis of Vzz holds 0.92 electrons, and the two across it 0.91 each on average. These counts move charge from anions to cations, so they compare only between sites with like neighbours, and to about 0.03 electron. In our tests an imbalance of under 0.2 electron followed the gradient poorly. In a few test crystals an s electron was worth about +3.6 mm/s of shift, and a p electron −0.4."]}, "run_times": {"this_property": ["r²SCAN single point with electric field gradients (18 atoms, 640 k-points): 26 s on 16 vCPUs (AMD EPYC).", "r²SCAN single point with electric field gradients (18 atoms, 300 k-points): 46 s on 4 vCPUs (AMD EPYC).", "r²SCAN single point (18 atoms, 300 k-points): 1.7 min on 4 vCPUs (Intel Xeon).", "Together these used 17 vCPU-minutes."]}}